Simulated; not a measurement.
{"formula": "NaGdSe2", "space_group": "R-3m", "property": "lattice thermal conductivity", "of": {"temperature_K": 300}, "method": {"name": "the phonons' Boltzmann equation with three-phonon, four-phonon and isotope scattering but none by spins, and wave-like tunnelling between branches, on forces from r²SCAN+rVV10", "program": "The DFT code, phono3py 4.13 and FourPhonon 1.3, with our own scripts for the force constants", "known_error": "In our test of r²SCAN near 300 K on 44 crystals that are bonded in three dimensions, it lay typically 13% above single crystals' measured values and 50% above polycrystals', and one in ten was off by a factor of 2. None of those was a metal or a magnet, or held hydrogen."}, "notes": ["The crystal is taken as perfectly ordered, and any mixing of its elements on one kind of site, as in a solid solution, would usually lower the conductivity, and greatly if their masses differ widely.", "The conductivity is a mean over directions, for the perfect lattice as it is at 0 K, whether or not that survives to this temperature.", "The force constants were fitted to the forces in 78 randomly displaced supercells, with Born charges found by perturbation theory with PBEsol, on the crystal as relaxed in that.", "The strongest bonds set the cubic forces' share, which says little of a loosely held atom.", "The carriers' medians are weighted by the heat that each mode carries, and that of the free path needn't be the product of the other two. These medians follow whichever modes still carry the heat, so more scattering can raise them.", "The carriers' speed along a direction is only its part that way, and the figures that name no direction are of the mean.", "Branches are counted from the lowest at each wavevector.", "The phonons' mesh has 3,249 wavevectors, and a listed mode's share of the heat is that of all its equivalent wavevectors together. The modes nearest Γ also stand for the longer waves that the mesh misses, so their shares, and those of the lowest frequencies, depend on the mesh.", "Tunnelling between branches is in the conductivity, and is left out of the shares of the heat and of the medians.", "The heat capacity and the diffusivity too are the vibrations' alone.", "Wavevectors q are in the reciprocal axes of the conventional cell.", "The remaining notes are on the crystal's structure and ground state.", "The gap in r²SCAN+rVV10 is typically 20 to 30% too narrow, by our tests.", "r²SCAN+rVV10 can choose the wrong magnetic order, or give one to a crystal that really has none."], "values": {"conductivity_W_per_m_K": 3.8, "conductivity_by_axis_W_per_m_K": {"a": 4.9, "b": 4.9, "c": 1.6}, "isotopically_pure_conductivity_W_per_m_K": 3.9, "conductivity_in_100_nm_grains_W_per_m_K": 3.0, "conductivity_by_axis_within_one_100_nm_grain_W_per_m_K": {"a": 3.9, "b": 3.9, "c": 1.2}, "frequency_below_which_heat_is_carried_in_100_nm_grains_cm-1": {"50%": 70, "90%": 140}, "percent_of_heat_by_the_lowest_three_branches_in_100_nm_grains": 82, "lattice_thermal_diffusivity_mm2_per_s": 2.4, "isochoric_heat_capacity_MJ_per_m3_K": 1.56, "heat_carriers": {"median_free_path_nm": 21, "median_speed_km_per_s": 1.7, "median_lifetime_ps": 12, "percent_of_heat_capacity_that_carries_half_the_heat": 4.7}, "heat_carriers_along_the_best_direction": {"median_speed_km_per_s": 1.4, "median_lifetime_ps": 12, "percent_of_heat_capacity_that_carries_half_the_heat": 3.0}, "heat_carriers_along_the_worst_direction": {"median_speed_km_per_s": 1.0, "median_lifetime_ps": 12, "percent_of_heat_capacity_that_carries_half_the_heat": 1.3}, "frequency_below_which_heat_is_carried_cm-1": {"50%": 67, "90%": 134}, "percent_of_heat_by_frequency_cm-1": {"0 to 20": 6, "20 to 40": 16, "40 to 60": 20, "60 to 80": 26, "80 to 100": 18, "100 to 120": 2, "120 to 140": 5, "140 to 160": 4, "over 160": 4}, "percent_of_heat_by_branch": {"1": 17, "2": 33, "3": 36, "4": 2, "5": 2, "6": 2, "7 to 12": 8}, "modes_that_carry_the_most_heat": [{"branch": 3, "at": "q = (1/19, 0, 0)", "equivalent_wavevectors": 6, "frequency_cm-1": 20, "speed_km_per_s": 4.2, "lifetime_ps": 43, "percent_of_heat": 2.5}, {"branch": 2, "at": "q = (1/19, 0, 1/3)", "equivalent_wavevectors": 6, "frequency_cm-1": 15, "speed_km_per_s": 2.1, "lifetime_ps": 120, "percent_of_heat": 1.7}, {"branch": 1, "at": "q = (0, 1/19, 1/3)", "equivalent_wavevectors": 6, "frequency_cm-1": 16, "speed_km_per_s": 2.2, "lifetime_ps": 66, "percent_of_heat": 1.0}, {"branch": 2, "at": "q = (1/19, 0, 0)", "equivalent_wavevectors": 6, "frequency_cm-1": 12, "speed_km_per_s": 2.5, "lifetime_ps": 46, "percent_of_heat": 1.0}, {"branch": 2, "at": "q = (2/19, 0, 1/3)", "equivalent_wavevectors": 6, "frequency_cm-1": 24, "speed_km_per_s": 2.1, "lifetime_ps": 87, "percent_of_heat": 1.0}, {"branch": 1, "at": "q = (1/19, 0, 1/3)", "equivalent_wavevectors": 6, "frequency_cm-1": 15, "speed_km_per_s": 2.0, "lifetime_ps": 68, "percent_of_heat": 0.9}, {"branch": 3, "at": "q = (0, 0, 1/3)", "equivalent_wavevectors": 2, "frequency_cm-1": 18, "speed_km_per_s": 3.2, "lifetime_ps": 60, "percent_of_heat": 0.9}, {"branch": 3, "at": "q = (0, 1/19, 1/3)", "equivalent_wavevectors": 6, "frequency_cm-1": 26, "speed_km_per_s": 3.5, "lifetime_ps": 20, "percent_of_heat": 0.8}], "heat_capacity_weighted_anharmonic_linewidth_percent_of_frequency": 1.7, "cubic_forces_at_classical_thermal_displacements_percent_of_harmonic": 20, "four_phonon_percent_of_heat_carrying_phonons_scattering": 12, "tunnelling_percent_of_conductivity": 3}, "structure": {"cell": {"a": 4.155, "c": 20.582}, "sites": [["Na", "3a", 0, 0, 0], ["Gd", "3b", 0, 0, 0.5], ["Se", "6c", 0, 0, 0.2451]], "relaxed_in": "r²SCAN+rVV10", "starting_structure": "a calculated one from the Materials Project"}, "ground_state": {"method": "r²SCAN+rVV10", "program": "dft", "energy_above_hull_meV_per_atom": 0, "magnetic_order": "antiferromagnetic"}, "notes_on_the_results": {"notes": ["The forces are those of the antiferromagnetic state that was calculated, at 0 K. Its spins then have less symmetry than the crystal, so the fit averages the force constants over their domains, and misses the harmonic forces by 1.0%. Heat that the spins carry is left out, and so is their scattering of phonons. That scattering would lower the lattice's part, above all where the spins are disordered. In our test at 300 K, MnF₂, MnO and MnTe, and NiO and Fe₂O₃ with a U, came out at 0.7 to 1.4 times their measured conductivities, but Cr₂O₃ at 3.4 times.", "The conductivity would be 20% higher without four-phonon scattering, and unchanged in the relaxation-time approximation.", "Our own correction for the longest sound waves, which phono3py's mesh samples poorly, gives 4% of the conductivity.", "The grains' walls are taken to scatter every phonon. The conductivity in grains includes 0.11 W/(m K) of tunnelling, which was calculated again with the walls' scattering added to the modes' widths. The values by axis within one grain include tunnelling.", "By the fitted force constants, the lowest optical mode at Γ is 112 cm⁻¹, moving the atoms mostly perpendicular to c, with 44% of its kinetic energy on Gd, 37% on Na and 19% on Se; and the lowest mode of the waves that double the cell, at q = (0, 0, 3/2), is 34 cm⁻¹, moving the atoms mostly perpendicular to c, with 61% of its kinetic energy on Gd and 39% on Se. Under 40 cm⁻¹ the fit can be off by tens of cm⁻¹, and can hide a weak instability. A mode can be low because its atoms are heavy, so these shares needn't show which atom is held most loosely.", "A separate calculation of its harmonic spectrum, by frozen waves, found no imaginary mode at its own wavevectors."]}, "run_times": {"this_property": ["Drawing of randomly displaced supercells: 1 s on 4 vCPUs (AMD EPYC).", "r²SCAN+rVV10 single point, 82 runs (spin-polarised): from 12 s (24 atoms, 2×2×2 k-mesh) to 53 s (40 atoms, 18 k-points) on 16 vCPUs (AMD EPYC), summing to 34 min.", "PBEsol single point, 2 runs (8 atoms, spin-polarised): 8 s (48 k-points) and 19 s (200 k-points) on 4 vCPUs (AMD EPYC).", "PBEsol relaxation (8 atoms, 48 k-points, spin-polarised, 4 steps): 12 s on 4 vCPUs (AMD EPYC).", "PBEsol single point with band energies (8 atoms, 200 k-points, bands at 114 k-points, spin-polarised): 11 s on 16 vCPUs (AMD EPYC).", "PBEsol single point with band energies (8 atoms, 200 k-points, bands at 37 k-points, spin-polarised): 23 s on 4 vCPUs (AMD EPYC).", "PBEsol DFPT permittivity and Born charges with their ground state (8 atoms, 80 k-points, 288-point k-mesh for the density and further k-points of its own for the field's response, spin-polarised): 67 s on 16 vCPUs (AMD EPYC).", "phono3py and FourPhonon, phonon Boltzmann transport with three-phonon scattering and randomly sampled four-phonon processes, after a fit of force constants to given forces (4 atoms, 3,249 three-phonon q-points): 2.6 min on 16 vCPUs (Intel Xeon).", "Together these used 10 vCPU-hours."]}}